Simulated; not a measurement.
{"material": "amorphous Hf₅₆Si₂₇Al₁₇ oxynitride with 6% N", "nominal_atomic_percent": {"Al": 5.95, "Hf": 19.59, "N": 3.9, "O": 61.12, "Si": 9.44}, "how_its_cells_were_made": "The learned potential PET-MAD-S 1.6 cooled 6 melts of about 101 atoms (starting temperature 4100 to 4500 K) at 90 to 99 K/ps, with its pressure corrected to DFT's, to 45% of their starting temperature, and then to 300 K in a few ps. VASP, in r²SCAN+rVV10 without spin, then relaxed each glass's atoms and volume at 0 K. Springs kept the hot anions from pairing. So fast a quench leaves more disorder than a real glass has, and the composition may really crystallise or unmix.", "cell": "Number 6 of 6. One cell's values scatter about the glass's.", "atoms_in_the_cell": {"Al": 6, "Hf": 20, "N": 4, "O": 61, "Si": 9}, "structure": {"method": "A learned potential's quench, last relaxed in r²SCAN+rVV10 by our DFT code.", "cubic_cell_side_angstrom": 10.781, "positions_angstrom": {"Al": [[6.79, 1.84, 9.97], [8.03, 9.09, 6.25], [2.39, 6.47, 1.82], [5.91, 6.7, 6.68], [10.65, 5.02, 3.0], [9.89, 7.44, 1.88]], "Hf": [[4.26, 3.5, 0.75], [0.81, 4.75, 10.46], [1.92, 5.88, 6.97], [6.58, 0.75, 7.08], [9.3, 10.36, 0.73], [3.15, 9.51, 7.08], [9.64, 2.08, 9.3], [4.75, 3.68, 6.03], [10.23, 1.57, 3.49], [7.8, 3.22, 4.41], [8.23, 4.78, 0.68], [3.23, 9.27, 0.23], [9.22, 6.4, 5.6], [5.81, 9.37, 9.09], [6.85, 10.7, 3.39], [3.38, 0.92, 3.46], [8.03, 4.47, 7.93], [6.65, 8.02, 1.19], [1.62, 1.59, 0.83], [9.26, 7.56, 9.49]], "N": [[8.35, 6.76, 0.99], [1.91, 4.64, 8.62], [3.39, 7.47, 3.18], [1.49, 1.98, 3.07]], "O": [[0.82, 2.56, 5.59], [6.06, 6.59, 2.99], [7.53, 2.33, 8.36], [2.42, 4.84, 0.94], [0.45, 2.67, 10.37], [5.24, 9.36, 0.33], [6.06, 4.97, 7.11], [5.06, 10.23, 7.05], [4.56, 4.58, 2.37], [8.3, 1.25, 10.64], [6.0, 4.43, 4.52], [3.75, 9.24, 9.04], [7.58, 9.87, 7.76], [5.43, 6.66, 0.26], [8.84, 6.28, 7.88], [10.11, 4.47, 1.31], [3.32, 2.64, 4.76], [3.59, 1.8, 1.59], [10.12, 8.87, 8.18], [2.53, 7.54, 0.45], [6.12, 3.03, 0.24], [10.09, 8.59, 0.35], [1.55, 10.4, 7.74], [0.63, 6.51, 2.09], [4.96, 7.37, 5.38], [1.11, 8.47, 4.19], [5.5, 7.16, 8.39], [10.35, 0.12, 9.72], [10.72, 6.33, 9.87], [5.75, 8.91, 3.2], [6.35, 2.27, 5.77], [5.32, 1.05, 3.43], [1.98, 10.75, 10.71], [7.3, 4.27, 2.47], [10.22, 0.91, 7.47], [7.44, 8.53, 10.05], [4.43, 4.75, 9.59], [10.54, 0.81, 1.63], [9.73, 3.55, 3.67], [8.34, 4.58, 5.83], [7.4, 7.47, 6.13], [3.37, 5.06, 6.0], [9.55, 8.56, 5.46], [8.13, 1.47, 3.15], [3.01, 2.69, 10.11], [4.07, 2.88, 7.72], [9.92, 3.33, 7.58], [9.48, 6.28, 3.63], [2.71, 9.98, 2.41], [9.73, 9.0, 2.82], [5.88, 0.6, 9.17], [7.33, 10.4, 5.3], [7.02, 5.28, 9.62], [0.22, 5.91, 6.09], [2.57, 7.7, 7.06], [9.06, 3.97, 9.77], [1.43, 4.59, 3.83], [9.05, 1.92, 5.48], [10.64, 10.76, 4.59], [3.17, 9.93, 4.85], [7.57, 9.87, 1.65]], "Si": [[10.45, 9.21, 4.25], [3.27, 3.71, 8.85], [0.04, 10.31, 8.28], [5.55, 5.98, 9.59], [4.97, 7.6, 3.8], [1.79, 3.12, 4.31], [5.94, 4.97, 3.02], [10.27, 2.23, 6.45], [2.58, 8.89, 3.67]]}}, "density": {"method": "The volume that VASP's r²SCAN+rVV10 gave after the learned potential's quench.", "known_error": "It was 4% from the measured density (root mean square) in 45 oxide glasses and dense films.", "g_per_cm3": 6.65}, "thermal_conductivity": {"method": "Calculated by the harmonic theory of Allen and Feldman, in r²SCAN+rVV10 without spin, by our plane-wave PAW DFT code. That relaxed the cell's atoms again at its volume, to 0.003 eV/Å, and found its force constants by perturbation theory, at 500 eV and Γ. They were interpolated to 4×4×4 wavevectors, with the long-ranged forces of the Born charges. A mode's diffusivity sums its couplings to the others by the heat flux, and we gave that sum's delta function a Gaussian's standard deviation of 1.3 meV, which is four spacings of the lower half of the modes. The modes have Bose–Einstein statistics, and the structure is frozen at every temperature. Anharmonicity, the long free paths of sound waves, any electrons' heat and a film's interfaces are left out.", "known_error": "It usually reads low, and it failed its check on films. For about 55 bulk oxide glasses at room temperature, it gave a median 0.8 of the measured value, and 0.65 to 1.1 for eight in ten. About a quarter of those were measured as diffusivities, which we multiplied by our own heat capacities. For 19 oxide and nitride films the median was 0.8 too, but that range was 0.5 to 1.6, and it predicted the changes between one laboratory's films no better than assuming none. In–Zn and In–Ga–Zn oxides read 0.45 to 0.75, and no oxide of Hf or Zr could be checked. Other temperatures are nearly unchecked, and the cold values can be much lower still, as Si₃N₄'s was at 100 K.", "at_300_k_w_per_m_k": 0.702, "along_x_y_and_z_at_300_k_w_per_m_k": [0.73, 0.672, 0.704], "by_temperature_w_per_m_k": {"100 K": 0.346, "150 K": 0.476, "200 K": 0.574, "250 K": 0.648, "300 K": 0.702, "400 K": 0.774, "500 K": 0.816, "600 K": 0.843}}, "dielectric_response": {"method": "Perturbation theory in r²SCAN+rVV10 by our DFT code, on a shifted 2×2×2 mesh, with the ions' part from the harmonic modes at Γ. One soft mode can dominate that part in a cell.", "known_error": "These weren't themselves checked against measurements. In 356 oxide cells both constants were a median 2% above those of a method in VASP, whose static constant erred by about 25% against measured oxides. That one was 1.6 to 1.8 times too high for five of nine films with much La or Zr, and only 0.4 to 0.6 of the four highest measured constants, those of Nb₂O₅, SrTa₂O₆, LaLuO₃ and a bismuth borate.", "electronic_dielectric_constant": 3.64, "static_dielectric_constant": 13.0, "mean_born_charges_e": {"Al": 2.93, "Hf": 4.78, "N": -2.54, "O": -2.19, "Si": 3.39}}, "run_times": ["r²SCAN+rVV10 relaxation, perturbation theory with a field and Allen–Feldman sums in our DFT code (100 atoms): 683 s on 16 vCPUs (AMD EPYC)."]}